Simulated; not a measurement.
{"defect": "a vacancy of O", "place": "3.4 Å into the amorphous Al₂O₃ from interface 1, the upper (110) face of In₀.₅Ga₀.₅As under Al₂O₃", "stack": "Al₂O₃ on In₀.₅Ga₀.₅As(110)", "series": ["the O vacancy in a stack of Al₂O₃ on In₀.₅Ga₀.₅As(110), by its depth at interface 1, the upper (110) face of In₀.₅Ga₀.₅As under Al₂O₃"], "model": "The clean cell has 262 atoms and is 11.8 × 12.5 Å in the plane. It repeats 18 Å of In₀.₅Ga₀.₅As and 12 Å of amorphous Al₂O₃, with no vacuum. The cell is a periodic stack of 18 Å of In₀.₅Ga₀.₅As(110), at its own r²SCAN lattice in the plane, and 12 Å of amorphous Al₂O₃, of about 3.2 g/cm³. The alloy is ordered, with In and Ga in alternate (110) planes, and Ga in the outer ones. The channel's two faces have 8 Ga–O, 4 As–Al, 2 Ga–H and 2 As–H bonds. The film has just enough oxygen to close every shell. The learned potentials NEP89 and PET-MAD melted the film and cooled it over about 110 ps, with restraints that kept the faces' chosen bonds, the layers and a small dipole, and kept it from crystallising. It was chosen from several such quenches for a clean gap and a weak field in the channel, in r²SCAN. r²SCAN made and undid 12 defects in it, to let it settle, and relaxed its atoms and its period. A real interface has many local structures, and this is only one model. Its faces' As was allowed to bond to the film's metal but not to O, which sets a large dipole. Six As and two Ga atoms there are threefold. In HSE06 the film's bands, and probably its defects' levels with them, lie 1.5 eV lower against the channel than on a cation-terminated (001) face, and the barrier for electrons is 1.2 eV in place of 2.8. Measured barriers are nearer the latter.", "method": "Plane-wave PAW DFT in our DFT code, with waves that fade out about a cutoff of 510 eV and end at 561, the one k-point (¼, ¼, ¼) and 0.01 eV of Gaussian smearing. The meta-GGA r²SCAN and the screened hybrid HSE06 each relaxed all the atoms, at a fixed lattice. The learned potential PET-MAD, which knows no charge, relaxed 54 starts near this site and proposed 25 forms. Rough neutral single points, and then the relaxed states' orbitals, suggested which charges could be stable with the Fermi level between about -1.6 and 1.5 eV on HSE06's scale below. No charge past ±4 was tried, nor past ±2 in a cell that differs from the clean one only by an O atom or an added H. r²SCAN relaxed the likeliest forms, and some that were built by rule, with the charge +2, +1, 0, −1 or −2. In each charge that it held, it also relaxed any new form among the lowest two that another learned potential found from those forms and 32 or more distortions. That search had two rounds, whose starts and forms are counted together, repeats included. The second had more and other distortions, and handed up to twice as many forms to r²SCAN. HSE06 relaxed the lowest of them and further starts, with the charge +2, +1, 0, −1 or −2. Each charge's lowest state was then solved again, in every functional, with a free spin and a search for lower electronic states. A charge counts only if it stays at the defect. Its periodic images are removed by this study's own solution of Komsa and Pasquarello's model, with a Gaussian charge and a fitted dipole between layers of calculated permittivity, lined up at the far atoms. As a check, HSE06 relaxed each state again in a cell of twice the area, without that search. A layer's band edges are calculated apart, in the same functional on a k-mesh, and lined up by the potential at its inner atoms. They are the bulk material's, and lack a thin layer's confinement, though a monolayer's are those of the lone sheet. A crystal's have r²SCAN's shift from spin–orbit coupling, which nothing else has, and a glass's lie in the tails of its bands. No energy has vibrations or temperature.", "known_errors": "Against 10 measured levels of dangling bonds at Si and SiC under SiO₂, HSE06 was 0.58 eV off on average (28% of the gap). That failed our check, as it did no better between like cases than predicting no change. On Si its +1/0 levels were on average 0.31 eV too low (28%), and its 0/−1 levels 0.13 eV too high (12%). On SiC those of a C adatom over a second-layer C, which may not be the measured centre, were 2.01 eV too high (62%). Against 46 measured levels of main-group defects in bulk crystals, placed in the middle of such stacks' channels, HSE06 gave a value for 43, and was 0.13 eV off on average (7% of the gap). That missed our marks, but beat predicting no change between like cases. Against 24 measured levels of transition metals placed likewise, HSE06 was 0.18 eV off on average (13% of the gap). That passed our check. Against 9 measured levels in insulators, which are less surely assigned, HSE06 gave a value for 7, and was 0.54 eV off on average (8% of the insulator's calculated gap), mostly too low. That missed our marks, but beat predicting no change between like cases. Against 36 measured valence offsets at insulators, HSE06 was 0.73 eV off on average (36% of their size), mostly too low. That missed our marks, but beat predicting no change between like cases. HSE06's isotropic hyperfine couplings were a median of 22% from 9 measured ones. That missed our marks, but beat predicting no change between like cases. This stack's HSE06 barrier for holes from In₀.₅Ga₀.₅As into amorphous Al₂O₃, as a mean over its interfaces, is 1.04 eV (39%) over one laboratory's measurement. This stack's HSE06 barrier for electrons from the valence edge of In₀.₅Ga₀.₅As into amorphous Al₂O₃, as a mean over its interfaces, is 1.63 eV (48%) under the median of 2 laboratories' measurements. A 4×4 k-mesh moved r²SCAN's formation energies of seven defects by up to 0.03 eV (about 1%) in a stack on Si that is 12 Å wide, and a Si vacancy's by 0.18 eV (about 5%) in one of 11 Å. The search for forms had one round unless the method says two, and it can miss a lower one, above all in a glass. After one round, a harder search put some charge over 0.1 eV lower in r²SCAN in 18 of 70 random defects, by 0.55 eV on average (19% of those formation energies) and up to 1.3. After two, a third round did so in 8 of 50 others, by 0.47 eV on average (23% of those formation energies) and up to 1.0. A state with fewer than two unpaired electrons had our DFT code's light search for lower electronic states, and its standard one lowered none of 180 such states. In 139 defects, VASP's r²SCAN levels on the same structures differed by 0.02 eV on average (0.8% of the first layer's HSE06 gap).", "notes": ["In HSE06 these atoms have left their sites in the clean stack, by up to 2.1 Å: in charge +2, Al205; in charge −2, O203 and Al205. The energies and levels of such a charge include that rearrangement.", "In charge +1 the atoms ended in different forms in HSE06 and r²SCAN, so part of their difference is one of structure.", "In HSE06's charge +2 the stack has rebonded well beyond the defect, and an atom over 5 Å away has moved by over 1 Å. Its energy and levels include that rearrangement.", "A cell of twice the area moves HSE06's energy of charge −2 by +0.16 eV, so the values aren't converged to better than that.", "In a cell of twice the area, charge −2 relaxed to other bonds, which is part of its change there.", "No vacancy was annealed. An ionic glass can close up around an ionised one, so charge +2 may reach lower forms, which would raise its levels. In two bulk cells of amorphous IGZO, anneals gained 0.5 to 0.9 eV, though much of that may have been the glass's own ageing.", "The defect may have further levels in its own layer's wider gap, since a charge whose orbital lies in the bands of In₀.₅Ga₀.₅As can't be kept on it here.", "A level within about 1 eV of an edge of amorphous Al₂O₃ may be that of a carrier which the glass traps by itself, beside the defect.", "At a level outside the gap of In₀.₅Ga₀.₅As, one of the two charges would in time give its carrier to those bands. It stays at the defect here, since this thin cell's gap is wider or its own atoms hold it.", "In the cell of twice the area, the stack rearranged far from the defect in charge +2, so that gives no check."], "conventions": "Edges, levels and orbitals count from each functional's own valence edge of In₀.₅Ga₀.₅As, where that layer comes nearest to the defect. A formation energy has the Fermi level there, and exchanges atoms with O₂ molecules. Atoms keep their numbers in the clean stack. The near atoms' places count from the defect's centre, with z across the layers. Each is at its periodic image nearest that, so a bond may cross the cell's edge. An IAO charge is an atom's charge in our DFT code's intrinsic atomic orbitals. A distortion includes any shift of whole layers against each other, which so small a cell can exaggerate.", "the_site_in_the_clean_stack_in_HSE06": {"atoms": [{"atom": "O161", "bonds_angstrom": ["Al 1.762", "Al 1.806", "Al 1.874"], "bond_angles_degrees": [115.4, 116.7, 122.1], "iao_charge": -0.89}], "distances_between_its_neighbours_angstrom": [3.1, 3.11, 3.12]}, "band_edges_eV": {"HSE06": {"In₀.₅Ga₀.₅As": {"valence": 0.0, "conduction": 0.52}, "amorphous Al₂O₃": {"valence": -3.93, "conduction": 1.51}}, "HISS": {"In₀.₅Ga₀.₅As": {"valence": 0.0, "conduction": 0.84}, "amorphous Al₂O₃": {"valence": -4.51, "conduction": 1.99}}, "TASK": {"In₀.₅Ga₀.₅As": {"valence": 0.0, "conduction": 0.83}, "amorphous Al₂O₃": {"valence": -3.58, "conduction": 2.54}}, "r²SCAN": {"In₀.₅Ga₀.₅As": {"valence": 0.0, "conduction": 0.19}, "amorphous Al₂O₃": {"valence": -3.3, "conduction": 1.07}}, "G₀W₀ from HSE06, in the bulk crystal, on HSE06's scale, with no like correction to the defect's levels": {"known_error": "G₀W₀'s edges aren't shown to be better than the hybrids'. It has no vertex terms or vibrations, its gap of Si is 1.41 eV, or 26% over the 1.12 measured at room temperature, and a start from r²SCAN made seven crystals' gaps 6 to 15% narrower.", "In₀.₅Ga₀.₅As": {"valence": -0.53, "conduction": 0.14}}}, "lowest held charges as the Fermi level rises through the gap of In₀.₅Ga₀.₅As": {"HSE06": ["+2", "0"], "HISS": ["+2", "0"], "TASK": ["+2", "0"], "r²SCAN": ["+2", "0"]}, "charge_transition_levels": [{"charges": "+2/+1", "against In₀.₅Ga₀.₅As": {"over the conduction edge": ["HSE06", "HISS", "TASK", "r²SCAN"]}, "in_HSE06": {"both_charges_can_be_the_lowest": false, "note": "The two charges differ in their bonds, so the distortion and any relaxation energy include that rebonding, which may have a barrier.", "from the edges of In₀.₅Ga₀.₅As, eV": {"under_conduction": -0.95}, "from the edges of amorphous Al₂O₃, eV": {"over_valence": 5.39, "under_conduction": 0.04}}}, {"charges": "+2/0", "against In₀.₅Ga₀.₅As": {"in the gap": ["HSE06", "HISS", "TASK", "r²SCAN"]}, "in_HSE06": {"both_charges_can_be_the_lowest": true, "note": "The two charges differ in their bonds, so the distortion and any relaxation energy include that rebonding, which may have a barrier.", "from the edges of In₀.₅Ga₀.₅As, eV": {"under_conduction": 0.1}, "from the edges of amorphous Al₂O₃, eV": {"over_valence": 4.35, "under_conduction": 1.09}}}, {"charges": "+1/0", "eV": {"HSE06": -0.62, "HISS": -0.34, "TASK": -0.98, "r²SCAN": -0.8}, "against In₀.₅Ga₀.₅As": {"under the valence edge": ["HSE06", "HISS", "TASK", "r²SCAN"]}, "in_HSE06": {"both_charges_can_be_the_lowest": false, "mass_weighted_distortion_angstrom_root_u": 8.7, "note": "The two charges differ in their bonds, so the distortion and any relaxation energy include that rebonding, which may have a barrier.", "from the edges of In₀.₅Ga₀.₅As, eV": {"over_valence": -0.62, "under_conduction": 1.14}, "from the edges of amorphous Al₂O₃, eV": {"over_valence": 3.31, "under_conduction": 2.13}, "at the fixed atoms of charge +1": {"vertical_level_eV": 1.22, "relaxation_energy_eV": 1.84}, "eV in a cell of twice the area": -0.62}}, {"charges": "0/−1", "eV": {"HSE06": 1.13, "HISS": 1.27, "r²SCAN": 0.85}, "against In₀.₅Ga₀.₅As": {"over the conduction edge": ["HSE06", "HISS", "TASK", "r²SCAN"]}, "in_HSE06": {"both_charges_can_be_the_lowest": true, "mass_weighted_distortion_angstrom_root_u": 15.4, "that without the shift of the whole In₀.₅Ga₀.₅As against the rest": 12.2, "note": "The two charges differ in their bonds, so the distortion and any relaxation energy include that rebonding, which may have a barrier.", "from the edges of In₀.₅Ga₀.₅As, eV": {"over_valence": 1.13, "under_conduction": -0.61}, "from the edges of amorphous Al₂O₃, eV": {"over_valence": 5.06, "under_conduction": 0.38}, "at the fixed atoms of charge −1": {"vertical_level_eV": -0.07, "relaxation_energy_eV": 1.21}, "eV in a cell of twice the area": 1.2}}, {"charges": "−1/−2", "eV": {"HSE06": 1.15, "HISS": 1.27, "TASK": 1.68, "r²SCAN": 1.09}, "against In₀.₅Ga₀.₅As": {"over the conduction edge": ["HSE06", "HISS", "TASK", "r²SCAN"]}, "in_HSE06": {"both_charges_can_be_the_lowest": true, "mass_weighted_distortion_angstrom_root_u": 13.2, "note": "The two charges differ in their bonds, so the distortion and any relaxation energy include that rebonding, which may have a barrier.", "from the edges of In₀.₅Ga₀.₅As, eV": {"over_valence": 1.15, "under_conduction": -0.63}, "from the edges of amorphous Al₂O₃, eV": {"over_valence": 5.08, "under_conduction": 0.36}, "at the fixed atoms of charge −2": {"vertical_level_eV": -0.03}, "eV in a cell of twice the area": 1.3}}], "U = E(q+1) + E(q−1) − 2E(q), in eV, by q": {"0": {"HSE06": 1.75, "HISS": 1.61, "TASK": 2.15, "r²SCAN": 1.66}, "−1": {"HSE06": 0.02, "HISS": 0.0, "TASK": 0.5, "r²SCAN": 0.23}}, "charge_states": [{"charge": "+2", "formation_energy_eV": {"HSE06": 5.66, "HISS": 5.99, "r²SCAN": 6.43}, "in_HSE06": {"net_spin_moment_mu_B": 0, "atoms": [{"atom": "Al212", "bonds_angstrom": {"O158": 1.728, "O227": 1.75, "O241": 1.775, "O248": 1.851}, "bond_angles_degrees": [86.4, 91.5, 106.0, 111.1, 111.8, 134.8], "iao_charge_in_the_clean_stack": 1.36}, {"atom": "Al205", "bonds_angstrom": {"O252": 1.692, "O175": 1.747, "O259": 1.79, "O237": 1.805}, "bond_angles_degrees": [86.1, 98.0, 110.3, 114.2, 118.0, 126.7], "iao_charge": 1.35, "iao_charge_in_the_clean_stack": 1.35}, {"atom": "Al163", "bonds_angstrom": {"O262": 1.745, "O203": 1.825, "O155": 1.853, "As108": 2.405}, "bond_angles_degrees": [80.0, 94.7, 104.8, 106.8, 125.4, 133.6], "iao_charge": 1.14, "iao_charge_in_the_clean_stack": 1.14}, {"atom": "Al127", "bonds_angstrom": {"O196": 1.799, "O150": 1.806, "O229": 1.821, "O200": 1.948, "O248": 1.964}, "iao_charge": 1.34, "iao_charge_in_the_clean_stack": 1.31}, {"atom": "O239", "bonds_angstrom": {"Al201": 1.72, "Al225": 1.775}, "bond_angles_degrees": [138.6], "iao_charge": -0.93, "iao_charge_in_the_clean_stack": -0.89}, {"atom": "O150", "bonds_angstrom": {"Al127": 1.806, "Al143": 1.811, "Al123": 1.895}, "bond_angles_degrees": [99.9, 112.7, 139.4], "iao_charge": -0.9, "iao_charge_in_the_clean_stack": -0.89}, {"atom": "Al167", "bonds_angstrom": {"O151": 1.722, "O159": 1.746, "O130": 1.754, "O214": 1.799}, "bond_angles_degrees": [90.9, 96.5, 104.4, 112.7, 118.1, 135.6], "iao_charge": 1.38, "iao_charge_in_the_clean_stack": 1.34}, {"atom": "Al154", "bonds_angstrom": {"O198": 1.765, "O134": 1.767, "O175": 1.788, "O237": 1.963, "O165": 1.994}, "iao_charge": 1.34, "iao_charge_in_the_clean_stack": 1.35}], "distances_across_the_defect_angstrom": {"Al212–Al163": 4.22, "Al205–Al163": 4.96, "Al212–Al205": 4.99}, "new_bonds_angstrom": {"As97–Al242": 2.79, "H110–Al204": 1.88, "H118–Al255": 1.88, "Al123–O150": 1.89, "Al128–O165": 2.03, "Al154–O198": 1.77, "O176–Al222": 1.96, "O202–Al221": 1.86, "Al205–O259": 1.79, "Al212–O248": 1.85}, "broken_bonds_angstrom": {"Al127–O239": 3.05, "O150–Al167": 2.96, "Al154–O259": 3.35, "O165–Al197": 3.83, "Al205–O211": 4.1}, "largest_move_of_a_host_atom_angstrom": {"within 5 Å": 2.07, "beyond": 1.5}, "included_correction_for_periodic_images_eV": 0.22, "near_atoms_angstrom": {"Al163": [0.33, 0.61, -2.12], "O155": [-0.28, -1.38], "O203": [-1.37, 0.93, -1.57], "Al212": [-0.32, 1.94, 1.83], "O262": [1.3, -1.61], "O241": [-1.77, 2.24, 0.85], "O158": [-0.57, 0.6, 2.9], "O175": [-1.96, -1.46, 1.9], "Al243": [2.26, -1.93], "O227": [1.08, 2.77, 1.2], "O252": [-2.77, -1.41, -0.93], "Al210": [-1.77, 2.59, -0.92], "O211": [1.0, -3.05, -0.98], "Al204": [-2.94, 0.02, -2.03], "Al205": [-2.72, -2.24, 0.54], "Al168": [1.38, 3.3, -0.5], "O237": [-1.39, -3.46, 0.66], "Al154": [-1.37, -3.0, 2.57], "As108": [1.01, 0.21, -4.4], "O248": [-0.63, 3.46, 2.84], "O198": [0.25, -3.21, 3.23], "Al123": [1.2, 3.82, 2.91], "O165": [-1.83, -2.05, 4.26], "O259": [-4.37, -2.39, 1.23], "Al201": [1.1, -4.61, 2.62], "O134": [-2.22, -4.52, 2.88], "O239": [-0.03, -5.78, 2.05], "O214": [2.34, 5.16, 2.44], "Al225": [-1.75, -5.88, 1.64], "O196": [-1.9, 3.41, 5.05], "Al127": [-1.13, 4.79, 4.19], "O200": [-2.54, 5.22, 2.91], "O150": [0.65, 4.76, 4.46], "O130": [2.28, -4.9, 3.9], "Al167": [3.2, 6.08, 3.73], "Al143": [1.1, 4.91, 6.21], "O229": [-1.75, -6.21, 5.1], "O159": [4.75, 6.16, 2.93], "O151": [3.35, 5.95, 5.44]}}, "higher_forms_without_the_electronic_search": {"r²SCAN": [{"eV_higher": 1.22, "net_spin_moment_mu_B": 0, "new_bonds_angstrom": {"H110–Al204": 1.82, "Al123–O150": 1.89, "Al212–O248": 1.84}, "broken_bonds_angstrom": {"O150–Al167": 2.85}}]}}, {"charge": "+1", "formation_energy_eV": {"HSE06": 7.12, "HISS": 7.43, "r²SCAN": 7.6}, "in_HSE06": {"net_spin_moment_mu_B": 1, "atoms": [{"atom": "Al212", "bonds_angstrom": {"O158": 1.71, "O227": 1.736, "O241": 1.775, "O248": 1.883}, "bond_angles_degrees": [85.4, 90.2, 103.0, 109.9, 117.5, 131.8], "iao_charge": 1.35, "iao_charge_in_the_clean_stack": 1.36}, {"atom": "Al205", "bonds_angstrom": {"O175": 1.759, "O252": 1.778, "O237": 1.887, "O211": 2.043}, "bond_angles_degrees": [79.3, 84.7, 92.9, 102.6, 110.4, 143.8], "iao_charge": 1.1, "iao_charge_in_the_clean_stack": 1.35}, {"atom": "Al163", "bonds_angstrom": {"O262": 1.75, "O203": 1.858, "O155": 1.881, "As108": 2.464}, "bond_angles_degrees": [78.6, 89.3, 100.2, 106.3, 111.8, 156.5], "iao_charge": 0.99, "iao_charge_in_the_clean_stack": 1.14}, {"atom": "O150", "bonds_angstrom": {"Al143": 1.795, "Al127": 1.832, "Al123": 1.911}, "bond_angles_degrees": [95.1, 118.8, 140.3], "iao_charge": -0.9, "iao_charge_in_the_clean_stack": -0.89}, {"atom": "Al167", "bonds_angstrom": {"O151": 1.717, "O159": 1.751, "O130": 1.754, "O214": 1.796}, "bond_angles_degrees": [91.2, 94.5, 103.9, 111.1, 121.3, 137.7], "iao_charge": 1.38, "iao_charge_in_the_clean_stack": 1.34}], "distances_across_the_defect_angstrom": {"Al205–Al163": 3.16, "Al212–Al163": 3.96, "Al212–Al205": 3.97}, "new_bonds_angstrom": {"H110–Al204": 1.89, "Al123–O150": 1.91, "Al212–O248": 1.88}, "broken_bonds_angstrom": {"O150–Al167": 2.87}, "largest_move_of_a_host_atom_angstrom": {"within 5 Å": 1.06, "beyond": 0.51}, "hirshfeld_spins": {"Al205": 0.34, "Al163": 0.19, "Al212": 0.05}, "hyperfine_couplings_MHz": [{"atom": "Al205", "isotope": "Al-27", "isotropic": 483.5, "principal_values": [458.4, 458.9, 533.3]}, {"atom": "Al163", "isotope": "Al-27", "isotropic": 135.5, "principal_values": [122.7, 123.6, 160.3]}, {"atom": "O211", "isotope": "O-17", "isotropic": -69.8, "principal_values": [-81.3, -64.5, -63.7]}, {"atom": "O203", "isotope": "O-17", "isotropic": -45.7, "principal_values": [-60.0, -38.7, -38.5]}], "localised_orbitals": [{"eV": 1.08, "spin": "down", "filling": 0.0, "share_on_the_near_atoms": 0.65, "largest_shares": {"Al205": 0.19, "Al163": 0.12, "Al212": 0.05, "O155": 0.05}}], "included_correction_for_periodic_images_eV": 0.05, "near_atoms_angstrom": {"Al205": [-0.79, -1.57, 0.11], "Al163": [0.39, 0.56, -1.9], "O203": [-1.38, 1.1, -1.69], "O155": [2.02, -0.24], "O175": [-1.25, 1.7], "Al212": [-0.24, 2.02, 1.72], "O252": [-2.18, -1.31, -0.97], "O211": [0.7, -2.56, -0.87], "O262": [1.37, 1.97], "O241": [-1.73, 2.31, 0.8], "O158": [-0.5, 0.78, 2.88], "Al243": [2.32, -1.88, -1.13], "O227": [1.2, 2.81], "Al210": [-1.75, 2.68, -0.96], "Al204": [-2.83, 0.06, -2.01], "O237": [-1.27, -3.36, 0.46], "Al168": [3.32, -0.52], "As108": [0.94, 0.16, -4.27], "O248": [-0.54, 3.59, 2.71], "Al123": [1.29, 3.81, 2.9], "O214": [2.39, 5.16, 2.44], "Al127": [-0.94, 5.07, 3.93], "O150": [0.78, 4.76, 4.48], "O130": [2.21, -4.95, 3.96], "Al167": [3.22, 6.08, 3.74], "Al143": [1.15, 4.83, 6.23], "O159": [4.75, 6.17, 2.89], "O151": [3.46, 5.95, 5.43]}}, "change of HSE06's formation energy in a cell of twice the area, eV": -0.06, "higher_forms_without_the_electronic_search": {"HSE06": [{"eV_higher": 0.07, "net_spin_moment_mu_B": 1, "new_bonds_angstrom": {"H110–Al204": 1.83}}]}}, {"charge": "0", "formation_energy_eV": {"HSE06": 6.5, "HISS": 7.08, "r²SCAN": 6.8}, "in_HSE06": {"net_spin_moment_mu_B": 0, "atoms": [{"atom": "Al212", "bonds_angstrom": {"O158": 1.772, "O227": 1.842, "O241": 1.848}, "bond_angles_degrees": [97.6, 98.1, 109.2], "iao_charge": 0.97, "iao_charge_in_the_clean_stack": 1.36}, {"atom": "Al205", "bonds_angstrom": {"O175": 1.759, "O252": 1.788, "O237": 1.935, "O211": 2.039}, "bond_angles_degrees": [77.9, 81.7, 90.7, 103.0, 105.7, 144.8], "iao_charge": 1.06, "iao_charge_in_the_clean_stack": 1.35}, {"atom": "Al163", "bonds_angstrom": {"O262": 1.753, "O203": 1.876, "O155": 1.895, "As108": 2.515}, "bond_angles_degrees": [79.0, 86.7, 92.4, 106.3, 106.9, 165.1], "iao_charge": 0.96, "iao_charge_in_the_clean_stack": 1.14}], "distances_across_the_defect_angstrom": {"Al212–Al205": 2.87, "Al212–Al163": 3.0, "Al205–Al163": 3.04}, "new_bonds_angstrom": {"H110–Al204": 1.89}, "largest_move_of_a_host_atom_angstrom": {"within 5 Å": 1.1, "beyond": 0.48}, "included_correction_for_periodic_images_eV": 0.0, "near_atoms_angstrom": {"Al212": [-0.21, 1.21, 1.07], "Al205": [-0.77, -1.46, 0.16], "Al163": [0.35, 0.57, -1.8], "O155": [2.03, -0.2, -1.38], "O203": [-1.43, 1.17, -1.79], "O175": [-1.53, -1.24, 1.73], "O252": [-2.13, -1.26, -0.98], "O211": [0.66, -2.49, -0.87], "O241": [-1.7, 2.25, 0.75], "O227": [1.06, 2.54, 0.97], "O158": [-0.53, 0.84, 2.78], "O262": [1.37, 2.0, -1.76], "Al243": [2.31, -1.85, -1.11], "Al210": [-1.79, 2.72, -0.98], "Al204": [-2.85, 0.08, -2.03], "O237": [-1.28, -3.3, 0.48], "Al168": [1.38, 3.3, -0.64], "As108": [0.92, 0.12, -4.21]}}, "change of HSE06's formation energy in a cell of twice the area, eV": -0.06, "higher_forms_without_the_electronic_search": {"r²SCAN": [{"eV_higher": 0.07, "net_spin_moment_mu_B": 0, "new_bonds_angstrom": {"Al205–Al212": 2.68, "Al225–O237": 2.03}, "broken_bonds_angstrom": {"Al205–O237": 2.92}}, {"eV_higher": 0.27, "net_spin_moment_mu_B": 0, "new_bonds_angstrom": {"Al123–O150": 1.91, "Al163–Al205": 2.69, "Al212–O248": 1.88}, "broken_bonds_angstrom": {"O150–Al167": 2.91, "Al205–O211": 3.25}}, {"eV_higher": 0.55, "net_spin_moment_mu_B": 0, "new_bonds_angstrom": {"Ga4–O117": 2.19, "Al163–Al205": 2.68, "O175–Al212": 1.84}, "broken_bonds_angstrom": {"Al127–O196": 2.67, "Al154–O175": 2.75, "O165–Al197": 2.66, "Al205–O211": 3.35}}]}}, {"charge": "−1", "formation_energy_eV": {"HSE06": 7.64, "HISS": 8.35, "r²SCAN": 7.65}, "in_HSE06": {"net_spin_moment_mu_B": 1, "atoms": [{"atom": "Al212", "bonds_angstrom": {"O158": 1.782, "O227": 1.828, "O241": 1.836, "Al205": 2.837}, "bond_angles_degrees": [97.5, 98.4, 99.5, 102.0, 110.2, 142.1], "iao_charge": 0.98, "iao_charge_in_the_clean_stack": 1.36}, {"atom": "Al205", "bonds_angstrom": {"O175": 1.762, "O252": 1.801, "O237": 1.885, "Al163": 2.691, "Al212": 2.837}, "iao_charge": 0.83, "iao_charge_in_the_clean_stack": 1.35}, {"atom": "Al163", "bonds_angstrom": {"O262": 1.795, "O155": 1.901, "O203": 2.084, "As108": 2.624, "Al205": 2.691}, "iao_charge": 0.77, "iao_charge_in_the_clean_stack": 1.14}, {"atom": "Al127", "bonds_angstrom": {"O248": 1.788, "O229": 1.813, "O150": 1.814, "O239": 1.831}, "bond_angles_degrees": [90.9, 100.2, 103.1, 105.7, 110.8, 142.0], "iao_charge": 1.34, "iao_charge_in_the_clean_stack": 1.31}, {"atom": "O196", "bonds_angstrom": {"Al216": 1.661, "Al149": 1.715}, "bond_angles_degrees": [129.8], "iao_charge": -0.94, "iao_charge_in_the_clean_stack": -0.91}, {"atom": "O211", "bonds_angstrom": {"Al250": 1.693, "Al243": 1.711}, "bond_angles_degrees": [152.9], "iao_charge": -0.93, "iao_charge_in_the_clean_stack": -0.88}], "distances_across_the_defect_angstrom": {"Al205–Al163": 2.69, "Al212–Al205": 2.84, "Al212–Al163": 3.12}, "new_bonds_angstrom": {"Al163–Al205": 2.69}, "broken_bonds_angstrom": {"Al127–O196": 2.81, "Al205–O211": 3.32}, "largest_move_of_a_host_atom_angstrom": {"within 5 Å": 0.98, "beyond": 0.51}, "hirshfeld_spins": {"Al212": 0.24, "Al163": 0.21, "Al205": 0.16}, "hyperfine_couplings_MHz": [{"atom": "Al212", "isotope": "Al-27", "isotropic": 693.6, "principal_values": [670.0, 670.2, 740.5]}, {"atom": "Al163", "isotope": "Al-27", "isotropic": 261.2, "principal_values": [242.2, 246.4, 294.9]}, {"atom": "As108", "isotope": "As-75", "isotropic": 114.2, "principal_values": [107.5, 109.2, 125.8]}, {"atom": "Al205", "isotope": "Al-27", "isotropic": 3.3, "principal_values": [-15.2, -6.3, 31.5]}], "localised_orbitals": [{"eV": 0.29, "spin": "up", "filling": 1.0, "share_on_the_near_atoms": 0.8, "largest_shares": {"Al212": 0.24, "Al163": 0.19, "Al205": 0.17, "As108": 0.05}}, {"eV": 1.96, "spin": "down", "filling": 0.0, "share_on_the_near_atoms": 0.35, "largest_shares": {"Al212": 0.1, "Al163": 0.09, "Al205": 0.07, "Ga4": 0.02}}], "included_correction_for_periodic_images_eV": 0.06, "near_atoms_angstrom": {"Al205": [-1.06, -1.28, 0.17], "Al163": [0.21, 0.23, -1.66], "Al212": [-0.34, 1.25, 1.24], "O155": [1.97, -0.45, -1.43], "O262": [1.17, 1.74, -1.5], "O203": [-1.7, 1.07, -1.69], "O175": [-1.65, -1.16, 1.83], "O227": [0.94, 2.55, 1.12], "O241": [-1.81, 2.27, 0.83], "O252": [-2.64, -1.34, -0.68], "O158": [-0.69, 0.89, 2.95], "O237": [-1.14, -3.13, 0.51], "Al210": [-1.91, 2.66, -0.95], "Al243": [2.42, -1.22], "Al168": [1.25, 3.18, -0.55], "Al204": [-3.04, -0.06, -1.83], "O211": [1.24, -3.32, -1.06], "Al250": [-0.35, -3.88, -0.9], "As108": [0.89, 0.15, -4.19], "O248": [-0.5, 3.84, 2.94], "O196": [-1.91, 3.23, 5.02], "O239": [-0.24, -5.89, 2.45], "Al216": [-3.52, 3.05, 4.64], "Al127": [-0.58, 5.4, 3.82], "O150": [1.03, 5.08, 4.59], "Al149": [-1.05, 2.75, 6.42], "O229": [-1.65, -6.09, 4.92]}}, "change of HSE06's formation energy in a cell of twice the area, eV": 0.01, "higher_forms_without_the_electronic_search": {"HSE06": [{"eV_higher": 0.11, "net_spin_moment_mu_B": 1, "new_bonds_angstrom": {"H110–Al204": 1.87, "Al163–Al205": 2.61, "Al205–Al212": 2.59}, "broken_bonds_angstrom": {"Al127–O196": 2.71, "Al205–O211": 3.37, "Al205–O237": 3.23}}], "r²SCAN": [{"eV_higher": 0.16, "net_spin_moment_mu_B": 1, "new_bonds_angstrom": {"H110–Al204": 1.87, "Al163–Al205": 2.62, "Al205–Al212": 2.59, "Al225–O237": 1.99}, "broken_bonds_angstrom": {"Al127–O196": 2.68, "Al205–O211": 3.38, "Al205–O237": 3.22}}, {"eV_higher": 0.23, "net_spin_moment_mu_B": 1, "new_bonds_angstrom": {"Al163–Al205": 2.65, "Al205–Al212": 2.6, "Al225–O237": 2.0}, "broken_bonds_angstrom": {"Al127–O196": 2.64, "Al205–O211": 3.28, "Al205–O237": 3.17}}, {"eV_higher": 0.59, "net_spin_moment_mu_B": 1, "new_bonds_angstrom": {"As102–Al204": 2.75, "Al163–Al205": 2.73, "Al172–O203": 1.94, "Al205–Al212": 2.62, "Al225–O237": 1.97}, "broken_bonds_angstrom": {"Al127–O196": 2.84, "Al163–O203": 3.65, "Al205–O211": 3.65, "Al205–O237": 3.42}}]}}, {"charge": "−2", "formation_energy_eV": {"HSE06": 8.79, "HISS": 9.62, "r²SCAN": 8.74}, "in_HSE06": {"net_spin_moment_mu_B": 0, "atoms": [{"atom": "Al212", "bonds_angstrom": {"O158": 1.782, "O241": 1.817, "O227": 1.819, "Al205": 2.497}, "bond_angles_degrees": [99.6, 101.0, 101.4, 108.0, 110.3, 134.5], "iao_charge": 0.92, "iao_charge_in_the_clean_stack": 1.36}, {"atom": "Al205", "bonds_angstrom": {"O252": 1.792, "O175": 1.821, "Al212": 2.497, "Al163": 2.625}, "bond_angles_degrees": [86.6, 89.1, 94.8, 109.4, 135.7, 149.0], "iao_charge": 0.56, "iao_charge_in_the_clean_stack": 1.35}, {"atom": "Al163", "bonds_angstrom": {"O155": 1.803, "O262": 1.841, "As108": 2.524, "Al205": 2.625}, "bond_angles_degrees": [80.7, 88.3, 94.5, 108.8, 109.1, 152.5], "iao_charge": 0.61, "iao_charge_in_the_clean_stack": 1.14}, {"atom": "Al127", "bonds_angstrom": {"O239": 1.765, "O248": 1.787, "O229": 1.796, "O150": 1.798}, "bond_angles_degrees": [90.9, 103.6, 104.0, 108.5, 114.1, 133.8], "iao_charge": 1.35, "iao_charge_in_the_clean_stack": 1.31}, {"atom": "O196", "bonds_angstrom": {"Al216": 1.657, "Al149": 1.701}, "bond_angles_degrees": [133.3], "iao_charge": -0.95, "iao_charge_in_the_clean_stack": -0.91}, {"atom": "O203", "bonds_angstrom": {"Al210": 1.743, "Al204": 1.745, "Al172": 1.906}, "bond_angles_degrees": [95.7, 95.9, 167.6], "iao_charge": -0.9, "iao_charge_in_the_clean_stack": -0.88}, {"atom": "O211", "bonds_angstrom": {"Al250": 1.686, "Al243": 1.702}, "bond_angles_degrees": [161.7], "iao_charge": -0.93, "iao_charge_in_the_clean_stack": -0.88}, {"atom": "O237", "bonds_angstrom": {"Al250": 1.799, "Al154": 1.917, "Al225": 1.936}, "bond_angles_degrees": [93.2, 119.0, 146.5], "iao_charge": -0.89, "iao_charge_in_the_clean_stack": -0.92}], "distances_across_the_defect_angstrom": {"Al212–Al205": 2.5, "Al205–Al163": 2.62, "Al212–Al163": 3.59}, "new_bonds_angstrom": {"Ga4–O117": 2.22, "Al163–Al205": 2.62, "Al172–O203": 1.91, "Al205–Al212": 2.5, "Al225–O237": 1.94}, "broken_bonds_angstrom": {"Al127–O196": 2.98, "Al163–O203": 3.73, "Al205–O211": 3.81, "Al205–O237": 3.46}, "largest_move_of_a_host_atom_angstrom": {"within 5 Å": 1.67, "beyond": 0.78}, "localised_orbitals": [{"eV": 0.29, "spin": "both", "filling": 1.0, "share_on_the_near_atoms": 0.79, "largest_shares": {"Al163": 0.21, "Al205": 0.21, "Al212": 0.19, "As108": 0.07}}], "included_correction_for_periodic_images_eV": 0.27, "near_atoms_angstrom": {"Al205": [-1.33, -0.53, 0.02], "Al163": [0.32, 0.11, -1.92], "Al212": [-0.58, 1.5, 1.28], "O155": [1.97, -0.5, -1.52], "O262": [1.13, 1.71, -1.5], "O175": [-1.6, -1.3, 1.65], "O227": [0.84, 2.62, 1.14], "O252": [-2.88, -1.11, -0.68], "O158": [-0.74, 0.89, 2.94], "Al168": [1.13, 3.16, -0.56], "Al243": [2.36, -2.13, -1.19], "O241": [-1.97, 2.63, 0.96], "O211": [1.12, -3.27, -0.96], "O203": [-3.08, 1.56, -1.38], "Al210": [-2.22, 2.96, -0.78], "Al250": [-0.41, -3.97, -0.84], "Al204": [-3.59, 0.0, -1.96], "Al154": [-2.39, -2.88, 1.91], "O237": [-1.32, -3.93, 0.71], "As108": [1.01, 0.17, -4.34], "O248": [-0.54, 3.96, 3.02], "Al172": [-4.81, 2.17, -0.89], "Al225": [-1.85, -5.6, 1.54], "O196": [-1.95, 3.17, 5.07], "O239": [-0.26, -5.75, 2.62], "Al216": [-3.55, 3.05, 4.66], "Al127": [-0.53, 5.52, 3.9], "O150": [1.05, 5.12, 4.65], "Al149": [-1.06, 2.74, 6.45], "O229": [-1.69, -6.13, 5.0]}}, "change of HSE06's formation energy in a cell of twice the area, eV": 0.16, "higher_forms_without_the_electronic_search": {"HSE06": [{"eV_higher": 0.07, "net_spin_moment_mu_B": 0, "new_bonds_angstrom": {"Ga4–O117": 2.25, "Al163–Al205": 2.54, "Al205–Al212": 2.51, "Al225–O237": 1.95}, "broken_bonds_angstrom": {"Al127–O196": 2.99, "Al163–O203": 2.64, "Al205–O211": 3.68, "Al205–O237": 3.31}}], "r²SCAN": [{"eV_higher": 0.03, "net_spin_moment_mu_B": 0, "new_bonds_angstrom": {"Ga4–O117": 2.22, "Al163–Al205": 2.54, "Al205–Al212": 2.51, "Al225–O237": 1.96}, "broken_bonds_angstrom": {"Al127–O196": 2.95, "Al163–O203": 2.6, "Al205–O211": 3.67, "Al205–O237": 3.28}}, {"eV_higher": 0.24, "net_spin_moment_mu_B": 0, "new_bonds_angstrom": {"Ga4–O117": 2.22, "Al163–Al205": 2.56, "Al205–Al212": 2.81}, "broken_bonds_angstrom": {"Al127–O196": 2.85, "Al205–O211": 3.43}}]}}], "to_add_to_HSE06's_formation_energies_eV": {"with O from amorphous Al₂O₃ that is in equilibrium with the element Al": -5.0}, "agreement_of_the_functionals": {"formation_energies_of_one_sign": "5 of 5"}, "run_times": ["r²SCAN relaxation in our DFT code (262 atoms): 150 s on 16 vCPUs (AMD EPYC).", "search of the defect's forms with the learned potential PET-MAD, 2 runs (261 atoms): 295 to 359 s each on 16 vCPUs (AMD EPYC).", "r²SCAN single point with a search for lower states in our DFT code (262 atoms): 126 s on 32 vCPUs (AMD EPYC).", "r²SCAN rough single points on the proposed forms in our DFT code, 7 runs (261 atoms): 63 to 263 s each on 16 vCPUs (AMD EPYC 9755, Intel Xeon 6975P-C).", "r²SCAN relaxation in our DFT code, 31 runs (261 to 262 atoms): 16 to 46 s each on one H100.", "relaxations with a learned potential, and not DFT, 10 runs (261 atoms): 8 to 25 s each on one shared H100.", "r²SCAN single point with a search for lower states in our DFT code, 7 runs (261 atoms): 17 to 27 s each on one H100.", "HSE06 relaxation in our DFT code, 2 runs (262 to 524 atoms): 30 to 64 s each on one H200.", "HSE06 single point with a search for lower states in our DFT code (262 atoms): 59 s on one H200.", "HSE06 relaxation in our DFT code, 13 runs (261 to 523 atoms): 24 to 248 s each on one H100.", "HSE06 single point with a search for lower states in our DFT code, 8 runs (261 atoms): 56 to 74 s each on one H100.", "HISS single point with a search for lower states in our DFT code, 6 runs (261 to 262 atoms): 73 to 85 s each on one H100.", "TASK single point with a search for lower states in our DFT code, 5 runs (261 atoms): 16 to 26 s each on one H100.", "TASK single point with a search for lower states in our DFT code (262 atoms): 118 s on 32 vCPUs (AMD EPYC)."]}